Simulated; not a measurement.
{"formula": "CsAgCuCl4", "space_group": "P2_1/m", "property": "magnetic ground state among collinear orders", "method": {"name": "r²SCAN+rVV10", "program": "dft", "known_error": "On oxides and halides that come out as metals without a U in our tests, it told rightly whether a magnet has a net moment or is an antiferromagnet in 25 of 44, and gave moments to 32 of 38 that have no magnetic order. Its competing phases and elements may have used any of our builds. Put on one zero, their energies agreed within 0.13 meV per atom in nine of ten, but about one magnetic run in fifty ended in another state."}, "notes": ["The moments are spins alone, and a site's is that within a sphere whose radius is about 0.4 of its atom's shortest bond.", "A label such as Cl1 counts that element's sites, in the structure's order.", "r²SCAN binds monovalent Cu in halides too weakly against divalent Cu and the metal, by 0.3 to 0.5 eV for each Cu atom in our tests against measurement. So it makes the real CuCl, CuBr and CuI unstable, and halides with less Cu too stable.", "Without a U, r²SCAN+rVV10 can turn an insulating oxide or halide with moments into a metal.", "r²SCAN+rVV10 can give a metal moments that are too large, or that the real one lacks, and can choose the wrong order."], "caution": "Some of these results are doubtful; see the notes after them.", "values": {"magnetic_order": "ferromagnetic", "kind_of_order_is_decided_in_this_method": false, "net_moment_μB_per_formula_unit": 1.0, "magnetisation_T": 0.063, "site_moments_μB": {"Ag": 0.12, "Cu": 0.52, "Cl1": 0.07, "Cl2": 0.1, "Cl3": 0.05}, "spin_polarisation_at_fermi_level_percent": -99, "whole_band_gap_of_the_insulating_spin_eV": 3.56, "list_of_orders": [{"order": "parallel spins", "energy_meV_per_magnetic_atom": 0}, {"order": "spins opposed in none of the Cu–Cu pairs at 5.56 Å, none at 5.71 Å and all at 6.55 Å", "energy_meV_per_magnetic_atom": 0.8}, {"order": "spins opposed in all of the Cu–Cu pairs at 5.56 Å, all at 5.71 Å and all at 6.55 Å", "energy_meV_per_magnetic_atom": 1.7}, {"order": "spins opposed in all of the Cu–Cu pairs at 5.56 Å, all at 5.71 Å and none at 6.55 Å", "energy_meV_per_magnetic_atom": 2.2}]}, "structure": {"cell": {"a": 5.942, "b": 7.151, "c": 9.114, "beta": 107.95}, "sites": [["Cs", "2e", 0.2263, 0.25, 0.4108], ["Ag", "2e", 0.6112, 0.25, 0.984], ["Cu", "2e", 0.1514, 0.25, 0.8163], ["Cl", "2e", 0.05, 0.25, 0.0305], ["Cl", "2e", 0.8223, 0.25, 0.622], ["Cl", "4f", 0.3715, -0.0043, 0.7803]], "relaxed_in": "r²SCAN+rVV10", "starting_structure": "a calculated one from the Alexandria database"}, "ground_state": {"method": "r²SCAN+rVV10", "program": "dft", "energy_above_hull_meV_per_atom": 69}, "notes_on_the_results": {"notes": ["A second start reached a lower form with another magnetic state, so the kind of order isn't decided.", "By their coarse meshes of k-points, the list's energies can be several meV off.", "The polarisation is averaged over about 0.1 eV, and is negative since it favours the minority spin.", "Started from a learned potential's guess instead, DFT relaxes the crystal into another form, with space group P2_1/m and 27.07 Å³ per atom, which is 5 meV per atom lower. That form is antiferromagnetic, with moments of up to 0.50 μB within atomic spheres.", "The magnetic order is undecided, since the lowest states are too close to rank with confidence. One of them has opposed spins and no net moment, and the values are for another.", "This is the lowest state found from 13 collinear starts. The list's distances and energies, per Cu, are from rougher runs with fewer k-points, on the structure relaxed from parallel spins. With the full k-points, and relaxed only where that promised a gain, the best other state lies 0.6 meV per Cu higher. The list leaves out further states, from +3.8 up.", "It is a half-metal, with its gap in the majority spin."]}}